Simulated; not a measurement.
{"material": "Fm-3m NiSi₂(110) on Pnma IrGe(001)", "family": "joints between two conductors", "design": {"substrate": "IrGe", "film": "NiSi2", "fit": 1}, "method": "One abrupt interface between two stoichiometric slabs in vacuum, at 0 K, with the film strained to the substrate. Indices are on the axes of each space group's standard setting. Each crystal was relaxed beforehand in r²SCAN+rVV10 in VASP. The learned potential PET-MAD ranked its faces and endings, and with D3 chose the arrangement, and but for magnetic metals and some other magnets set the film's thinning and inner displacements and each slab's far face, which DFT holds as they are. r²SCAN+rVV10 in our DFT code (PAW, 480 eV, dipole correction) relaxed up to 6 Å on each side of the interface, and the same atoms of each slab alone, for up to three pairs of endings. The values are those of the pair with the highest work of separation less the cost of its two cuts, which is the potential's less what the bare slabs gain in DFT.", "check_against_measurements": {"summary": "The works were compared with published values for 30 pairs. The 6 pairs of solid elements, whose values rest on estimated surface energies, were 0.27 J/m² off (root mean square), but the 24 of a metal on a carbide, nitride or boride, mostly measured as liquid drops and then raised by 28% (the median by which the solid metals' calculated surface energies exceed their liquids' measured surface tensions), were 1.3 J/m² too high on average, and their differences hardly beat predicting none (1.15 against 1.26 J/m²). The work functions of 41 faces, nearly all of elements, were 0.31 eV off, and 0.11 eV too low on average. Works between other compounds, and the distance, are unchecked. About a fifth of the library was added after this comparison: most of its magnets, ordered alloys and semimetals, every crystal of over 24 atoms, and those with Pr, Nd or a noble gas.", "properties": {"work of separation": {"bar": "missed, with an error in a change of 1.18 J/m², against a bar of 0.45 and 1.44 for predicting no change", "least_change_taken_as_resolved": "1.45 J/m²"}, "contact potential": {"bar": "missed, with an error in a change of 0.41 eV, against a bar of 0.30 and 0.82 for predicting no change", "least_change_taken_as_resolved": "0.45 eV"}}}, "warnings": ["Nothing tests how far the two crystals would react in time, or whether this interface could be grown. Other faces, endings or oxygen contents can give very different values."], "caution": "Some of these results are doubtful; see the notes after them.", "substrate": {"formula": "IrGe", "space_group": "Pnma", "lattice_lengths_A": [5.56, 3.551, 6.255], "face": "(001)", "cells_in_the_ending": 1, "outer_planes_before_relaxing": "Ge, Ir at 0.8 Å, Ir at 1.3 Å, Ge at 2.2 Å", "on_the_relaxed_bare_face": "each element's outermost atom lies at a depth of 0.0 Å for Ge and 0.8 Å for Ir", "bare_work_function_eV": 4.75}, "film": {"formula": "NiSi2", "space_group": "Fm-3m", "lattice_lengths_A": [5.375, 5.375, 5.375], "face": "(110)", "cells_in_the_ending": 1, "outer_planes_before_relaxing": "NiSi₂, NiSi₂ at 1.9 Å", "on_the_relaxed_bare_face": "each element's outermost atom lies at a depth of 0.0 Å for Si and 0.1 Å for Ni", "note": "The lattice lengths are the unstrained crystal's, and the bare levels the strained film's.", "bare_work_function_eV": 4.66}, "fit": "5 cells of NiSi₂(110) on 5 of IrGe(001), with [1-1-2] along [1-10], in 98.7 Å² and 185 atoms; the film is strained by +1.5% and −4.7% in the plane and +1.4% along its normal", "values": {"work_of_separation_J_per_m2": 2.34, "shortest_distance_across_A": 2.27, "contact_potential_eV": -0.1}, "standard_errors": {}, "definitions": {"work_of_separation_J_per_m2": "The energy to part the interface into two relaxed slabs, with the film still strained.", "shortest_distance_across_A": "The shortest distance between an atom of the substrate and one of the film.", "contact_potential_eV": "The film's work function less the substrate's, on the bare faces that join."}, "search": ["the learned potential PET-MAD, with D3's dispersion, relaxed 32 placings, and has a work of separation of 2.46 J/m² for this one", "IrGe ends, before relaxing and in one cell of its face, in Ge, Ir at 0.8 Å, Ir at 1.3 Å, Ge at 2.2 Å", "NiSi₂ ends, before relaxing and in one cell of its face, in NiSi₂, NiSi₂ at 1.9 Å"], "other_endings": [], "bonding": "shortest distance across 2.27 Å (Si–Ir, the film's atom first); contacts within 1.17 times their covalent radii and 0.7 Å of both atoms' shortest: Si–Ir 12.2 per nm² at 2.27–2.67 Å, Ni–Ge 3.0 per nm² at 2.31–2.44 Å, Si–Ge 1.0 per nm² at 2.43 Å, Ni–Ir 4.1 per nm² at 2.80–2.94 Å", "structure": {"cell_A": [[3.551, 5.56, 0.0], [-14.203, 5.56, 0.0], [0.0, 0.0, 38.4]], "symbols": "Ge Ir Ir Ge Ge Ir Ir Ge Ge Ir Ir Ge Ge Ir Ir Ge Ge Ir Ir Ge Ge Ir Ir Ge Ge Ir Ir Ge Ge Ir Ir Ge Ge Ir Ir Ge Ge Ir Ir Ge Ge Ir Ir Ge Ge Ir Ir Ge Ge Ir Ir Ge Ge Ir Ir Ge Ge Ir Ir Ge Ge Ir Ir Ge Ge Ir Ir Ge Ge Ir Ir Ge Ge Ir Ir Ge Ge Ir Ir Ge Ni Si Si Ni Si Si Ni Si Si Ni Si Si Ni Si Si Ni Si Si Ni Si Si Ni Si Si Ni Si Si Ni Si Si Ni Si Si Ni Si Si Ni Si Si Ni Si Si Ni Si Si Ni Si Si Ni Si Si Ni Si Si Ni Si Si Ni Si Si Ni Si Si Ni Si Si Ni Si Si Ni Si Si Ni Si Si Ni Si Si Ni Si Si Ni Si Si Ni Si Si Ni Si Si Ni Si Si Ni Si Si Ni Si Si Ni Si Si Ni Si Si", "substrate_atoms": 80, "positions_from_the_learned_potential_A": [[-9.76, 7.22, 6.84], [-7.99, 5.58, 7.54], [-7.99, 8.38, 7.98], [-9.76, 10.04, 8.8], [-7.99, 6.65, 9.77], [-9.77, 8.34, 10.59], [-13.32, 5.57, 11.1], [-7.99, 9.4, 11.94], [-9.76, 7.28, 12.91], [-8.03, 5.52, 13.81], [-8.08, 8.27, 14.33], [-9.74, 9.99, 15.15], [-8.12, 6.5, 16.18], [-10.78, 8.34, 18.25], [-13.31, 5.52, 17.43], [-8.36, 9.02, 17.81], [-6.21, 7.22, 6.84], [-4.44, 5.58, 7.54], [-4.44, 8.38, 7.98], [-9.76, 4.48, 8.8], [-4.44, 6.65, 9.77], [-6.22, 8.34, 10.59], [-9.77, 5.57, 11.1], [-7.99, 3.84, 11.94], [-6.21, 7.28, 12.91], [-4.47, 5.55, 13.76], [-4.44, 8.3, 14.25], [-9.83, 4.33, 14.96], [-4.48, 6.57, 16.08], [-6.3, 8.32, 16.83], [-10.32, 5.55, 17.9], [-8.21, 4.16, 18.02], [-2.66, 7.22, 6.84], [-0.89, 5.58, 7.54], [-4.44, 2.82, 7.98], [-6.21, 4.48, 8.8], [-0.89, 6.65, 9.77], [-6.22, 2.78, 10.59], [-6.21, 5.57, 11.1], [-4.44, 3.84, 11.94], [-2.66, 7.28, 12.91], [-0.9, 5.58, 13.79], [-4.45, 2.78, 14.25], [-6.23, 4.48, 15.1], [-0.98, 6.73, 16.11], [-6.45, 2.77, 16.8], [-6.19, 5.53, 17.55], [-4.41, 3.68, 17.87], [0.89, 1.66, 6.84], [-11.54, 5.58, 7.54], [-11.54, 8.38, 7.98], [0.89, 4.48, 8.8], [-11.54, 6.65, 9.77], [0.89, 2.78, 10.59], [0.89, 5.57, 11.1], [-11.54, 9.4, 11.94], [0.89, 1.72, 12.91], [-11.57, 5.54, 13.71], [-11.44, 8.33, 14.26], [0.92, 4.42, 14.83], [-11.46, 6.58, 16.0], [1.04, 2.79, 16.61], [0.27, 6.17, 18.25], [2.12, 4.77, 17.71], [-2.66, 1.66, 6.84], [2.66, 5.58, 7.54], [-0.89, 2.82, 7.98], [-2.66, 4.48, 8.8], [-0.89, 1.09, 9.77], [-2.66, 2.78, 10.59], [-2.66, 5.57, 11.1], [-0.89, 3.84, 11.94], [-2.66, 1.72, 12.91], [2.72, 5.56, 13.75], [-0.88, 2.8, 14.21], [-2.68, 4.56, 15.07], [-0.81, 1.14, 15.99], [-2.52, 2.79, 16.64], [-2.71, 5.56, 17.66], [-0.79, 3.86, 17.97], [-0.79, 3.63, 31.46], [-0.14, 5.9, 31.56], [-1.45, 1.36, 31.56], [0.99, 6.41, 29.49], [2.98, 5.3, 29.64], [0.41, 4.18, 29.64], [-0.79, 3.63, 27.67], [-0.23, 5.85, 27.67], [-1.35, 1.4, 27.67], [0.99, 6.41, 25.77], [2.99, 5.3, 25.77], [0.41, 4.17, 25.78], [-0.8, 3.59, 23.91], [-0.27, 5.8, 23.91], [-1.39, 1.37, 23.88], [0.89, 6.32, 22.07], [2.92, 5.34, 21.99], [0.46, 4.02, 21.99], [-0.68, 3.22, 20.2], [-0.39, 5.54, 20.31], [-1.68, 1.22, 19.91], [-2.21, 6.96, 31.46], [-5.11, 3.67, 31.56], [-2.87, 4.69, 31.56], [-3.99, 4.18, 29.49], [-1.99, 3.08, 29.64], [-4.56, 1.95, 29.64], [-2.21, 6.96, 27.67], [-5.2, 3.63, 27.67], [-2.77, 4.74, 27.67], [-3.98, 4.18, 25.77], [-1.99, 3.08, 25.77], [-4.56, 1.95, 25.78], [-2.22, 6.96, 23.86], [-5.2, 3.64, 23.84], [-2.78, 4.71, 23.84], [-3.96, 4.15, 21.95], [-2.01, 2.95, 21.97], [-4.61, 1.91, 21.92], [-2.27, 6.85, 20.06], [-5.26, 3.55, 20.11], [-2.71, 4.6, 19.96], [-8.61, 8.08, 31.46], [-11.5, 4.79, 31.56], [-9.26, 5.8, 31.56], [-10.38, 5.29, 29.49], [-8.39, 4.19, 29.64], [-7.4, 8.63, 29.64], [-8.6, 8.08, 27.67], [-11.59, 4.74, 27.67], [-9.16, 5.85, 27.67], [-10.37, 5.3, 25.77], [-8.38, 4.19, 25.77], [-7.4, 8.62, 25.78], [-8.57, 8.09, 23.88], [-11.57, 4.77, 23.8], [-9.16, 5.86, 23.84], [-10.36, 5.35, 21.94], [-8.37, 4.24, 21.86], [-7.36, 8.67, 21.88], [-8.56, 8.19, 20.06], [-11.61, 4.98, 19.93], [-9.17, 6.0, 19.93], [-7.19, 4.74, 31.46], [-6.53, 7.01, 31.56], [-4.29, 8.03, 31.56], [-5.41, 7.52, 29.49], [-3.41, 6.41, 29.64], [-5.98, 5.29, 29.64], [-7.18, 4.74, 27.67], [-6.62, 6.96, 27.67], [-4.19, 8.07, 27.67], [-5.4, 7.52, 25.77], [-3.41, 6.42, 25.77], [-5.98, 5.29, 25.78], [-7.17, 4.76, 23.86], [-6.59, 6.99, 23.84], [-4.2, 8.1, 23.87], [-5.37, 7.58, 22.02], [-3.46, 6.39, 21.93], [-5.96, 5.35, 21.9], [-7.15, 4.84, 20.07], [-6.48, 7.18, 19.24], [-4.24, 8.04, 20.0], [-13.58, 5.85, 31.46], [1.28, 2.56, 31.56], [-10.68, 9.14, 31.56], [-11.8, 8.63, 29.49], [-9.81, 7.52, 29.64], [-12.37, 6.4, 29.64], [-13.57, 5.85, 27.67], [1.19, 2.52, 27.67], [-10.58, 9.19, 27.67], [-11.79, 8.63, 25.77], [-9.8, 7.53, 25.77], [-12.37, 6.4, 25.78], [-13.57, 5.87, 23.89], [1.22, 2.51, 23.9], [-10.53, 9.21, 23.93], [-11.71, 8.67, 22.14], [-9.74, 7.56, 21.93], [-12.37, 6.5, 21.91], [-13.71, 5.98, 20.17], [1.19, 2.09, 18.89], [-10.6, 9.29, 20.27]], "relaxed_positions_A": [[-9.76, 7.22, 6.84], [-7.99, 5.58, 7.54], [-7.99, 8.38, 7.98], [-9.76, 10.04, 8.8], [-7.99, 6.65, 9.77], [-9.77, 8.34, 10.59], [-13.32, 5.57, 11.1], [-7.99, 9.4, 11.94], [-9.76, 7.28, 12.91], [-7.99, 5.54, 13.78], [-8.04, 8.29, 14.3], [-9.75, 9.98, 15.04], [-8.06, 6.54, 16.11], [-10.69, 8.38, 18.21], [-13.38, 5.41, 17.33], [-8.32, 8.99, 17.83], [-6.21, 7.22, 6.84], [-4.44, 5.58, 7.54], [-4.44, 8.38, 7.98], [-9.76, 4.48, 8.8], [-4.44, 6.65, 9.77], [-6.22, 8.34, 10.59], [-9.77, 5.57, 11.1], [-7.99, 3.84, 11.94], [-6.21, 7.28, 12.91], [-4.45, 5.54, 13.76], [-4.45, 8.3, 14.25], [-9.79, 4.37, 14.96], [-4.49, 6.58, 16.07], [-6.25, 8.35, 16.82], [-10.47, 5.54, 18.03], [-8.22, 4.21, 18.04], [-2.66, 7.22, 6.84], [-0.89, 5.58, 7.54], [-4.44, 2.82, 7.98], [-6.21, 4.48, 8.8], [-0.89, 6.65, 9.77], [-6.22, 2.78, 10.59], [-6.21, 5.57, 11.1], [-4.44, 3.84, 11.94], [-2.66, 7.28, 12.91], [-0.86, 5.59, 13.79], [-4.44, 2.78, 14.24], [-6.23, 4.46, 15.09], [-0.95, 6.76, 16.12], [-6.44, 2.77, 16.82], [-6.21, 5.54, 17.54], [-4.4, 3.7, 17.87], [0.89, 1.66, 6.84], [-11.54, 5.58, 7.54], [-11.54, 8.38, 7.98], [0.89, 4.48, 8.8], [-11.54, 6.65, 9.77], [0.89, 2.78, 10.59], [0.89, 5.57, 11.1], [-11.54, 9.4, 11.94], [0.89, 1.72, 12.91], [-11.54, 5.55, 13.71], [-11.48, 8.31, 14.27], [0.91, 4.39, 14.92], [-11.48, 6.58, 16.01], [0.96, 2.74, 16.74], [0.28, 6.22, 18.29], [2.04, 4.74, 17.75], [-2.66, 1.66, 6.84], [2.66, 5.58, 7.54], [-0.89, 2.82, 7.98], [-2.66, 4.48, 8.8], [-0.89, 1.09, 9.77], [-2.66, 2.78, 10.59], [-2.66, 5.57, 11.1], [-0.89, 3.84, 11.94], [-2.66, 1.72, 12.91], [2.67, 5.56, 13.74], [-0.87, 2.79, 14.2], [-2.65, 4.55, 15.05], [-0.86, 1.1, 15.97], [-2.47, 2.79, 16.66], [-2.69, 5.6, 17.62], [-0.83, 3.87, 18.1], [-0.84, 3.64, 31.56], [-0.18, 5.91, 31.66], [-1.49, 1.37, 31.66], [0.94, 6.42, 29.59], [2.94, 5.31, 29.74], [0.37, 4.19, 29.74], [-0.83, 3.64, 27.77], [-0.27, 5.87, 27.77], [-1.39, 1.42, 27.77], [0.95, 6.42, 25.87], [2.94, 5.32, 25.87], [0.37, 4.19, 25.87], [-0.84, 3.6, 24.03], [-0.3, 5.82, 24.0], [-1.43, 1.38, 23.96], [0.84, 6.35, 22.14], [2.86, 5.35, 22.02], [0.38, 4.06, 22.07], [-0.94, 3.42, 20.36], [-0.44, 5.65, 20.37], [-1.64, 1.3, 19.96], [-2.26, 6.98, 31.56], [-5.15, 3.69, 31.66], [-2.91, 4.71, 31.66], [-4.03, 4.2, 29.59], [-2.03, 3.09, 29.74], [-4.6, 1.97, 29.74], [-2.25, 6.98, 27.77], [-5.24, 3.64, 27.77], [-2.81, 4.75, 27.77], [-4.02, 4.2, 25.87], [-2.03, 3.1, 25.87], [-4.6, 1.97, 25.87], [-2.25, 6.98, 23.96], [-5.24, 3.67, 23.92], [-2.82, 4.74, 23.93], [-4.02, 4.2, 22.05], [-2.1, 2.97, 22.14], [-4.66, 1.96, 21.98], [-2.34, 6.95, 20.06], [-5.21, 3.62, 20.16], [-2.84, 4.7, 19.97], [-8.65, 8.09, 31.56], [-11.54, 4.8, 31.66], [-9.3, 5.82, 31.66], [-10.42, 5.31, 29.59], [-8.43, 4.2, 29.74], [-7.44, 8.64, 29.74], [-8.64, 8.09, 27.77], [-11.63, 4.76, 27.77], [-9.21, 5.87, 27.77], [-10.42, 5.31, 25.87], [-8.42, 4.21, 25.87], [-7.44, 8.64, 25.87], [-8.63, 8.11, 23.97], [-11.61, 4.78, 23.89], [-9.21, 5.88, 23.92], [-10.39, 5.35, 22.03], [-8.39, 4.24, 21.96], [-7.38, 8.65, 21.98], [-8.55, 8.14, 20.1], [-11.59, 4.87, 20.1], [-9.17, 5.94, 20.02], [-7.23, 4.76, 31.56], [-6.57, 7.03, 31.66], [-4.33, 8.04, 31.66], [-5.45, 7.53, 29.59], [-3.46, 6.43, 29.74], [-6.02, 5.3, 29.74], [-7.22, 4.75, 27.77], [-6.66, 6.98, 27.77], [-4.23, 8.09, 27.77], [-5.44, 7.53, 25.87], [-3.45, 6.43, 25.87], [-6.02, 5.3, 25.87], [-7.22, 4.77, 23.97], [-6.64, 7.0, 23.95], [-4.23, 8.1, 23.98], [-5.4, 7.58, 22.17], [-3.48, 6.43, 21.98], [-6.03, 5.38, 21.97], [-7.19, 4.76, 20.11], [-6.5, 7.28, 19.12], [-4.39, 8.04, 20.11], [-13.62, 5.87, 31.56], [1.24, 2.58, 31.66], [-10.72, 9.16, 31.66], [-11.84, 8.65, 29.59], [-9.85, 7.54, 29.74], [-12.41, 6.42, 29.74], [-13.61, 5.87, 27.77], [1.15, 2.53, 27.77], [-10.63, 9.2, 27.77], [-11.84, 8.65, 25.87], [-9.84, 7.54, 25.87], [-12.41, 6.41, 25.87], [-13.61, 5.87, 23.97], [1.18, 2.53, 23.97], [-10.61, 9.21, 23.98], [-11.78, 8.66, 22.15], [-9.78, 7.56, 21.98], [-12.41, 6.49, 21.99], [-13.69, 5.95, 20.21], [1.68, 1.53, 18.74], [-10.58, 9.26, 20.3]], "largest_force_eV_per_A": 0.052}, "notes_on_the_results": {"warnings": ["The joined cell has rearranged, moving an atom of Ir in IrGe by 1.6 Å and an atom of Si in NiSi₂ by 1.8 Å, and another search could end elsewhere.", "The crystals have begun to react or mix, and the values include that. These atoms have lost at least half of their shortest bonds to their own crystal, and are bonded to the other: 1 Si of NiSi₂ (from Ni to Ir)."]}, "run_times": ["structure search with the learned potential PET-MAD and D3 (185 atoms): 331 s on 16 vCPUs (AMD EPYC).", "r²SCAN+rVV10 relaxation of a slab in our DFT code, 3 runs (80 to 185 atoms): 117 to 1,496 s each on 16 vCPUs (Intel Xeon).", "r²SCAN+rVV10 single point of a slab in our DFT code, 3 runs (80 to 185 atoms): 103 to 479 s each on 16 vCPUs (Intel Xeon)."]}